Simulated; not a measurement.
{"fragment": "CHCNH", "formula": "C2H2N", "face": "CoSi₂(110)", "about": "Part of a network of reactions for the thermal atomic layer deposition of CoSi2 on itself. The slab was cut from the crystal at rev-vdW-DF2's lattice (a = 5.349 Å), and is 7.6 Å thick, with its lowest 60% of atoms held and Co and Si outermost. In rev-vdW-DF2 its surface energy is 16% above that of the lowest face that was tried, (111), at chemical potentials midway between those of the film's equilibria with its two neighbouring solids. In rev-vdW-DF2's tests of this slab with Cl, CO and an adatom, a finer k-mesh than the energies' moved an energy of adsorption by up to 0.03 eV (1.8%), a wider cell (where the site was the same) by 0.02 eV (1.3%), and more held layers by 0.03 eV (1.8%), where the percentages are of those energies' mean size.", "method": "Plane-wave PAW DFT. rev-vdW-DF2 made the structures and vibrations, from starts that learned potentials proposed, and r²SCAN+rVV10, optB88-vdW and RPBE are single points on those structures. optB88-vdW is close kin to rev-vdW-DF2, so their agreement shows little, and RPBE has no dispersion, so it binds large fragments too weakly. A star marks what is adsorbed. Each fragment is alone in its cell on a clean face, where a film that grows is crowded and rough. Energies are electronic, with no zero-point energy unless they say so. The slab is Co30Si60, with its lowest 54 atoms held, in a cell of 1.21 nm² by 22.5 Å, with a dipole correction. Its k-mesh is 2×2 shifted for structures and 3×3 shifted for energies, which are extrapolated from a Gaussian smearing of 0.2 eV. Each energy had a search for lower electronic states. rev-vdW-DF2's also tested for a magnet, and the other methods have spin only where it found one. Free molecules and solids were relaxed in rev-vdW-DF2 too, in cells and meshes of their own, and each method has one cutoff for them and the slab. Atoms count as bonded within 1.22 times the sum of their covalent radii plus 0.1 Å, and hollows of different stacking aren't told apart. Wavenumbers are with the slab held still, so by the reduced mass the stretch of a bond to one of its atoms is too low, by up to about half where that atom is much the lighter.", "search": "The learned potential PET-MAD relaxed 112 starts, which were made by docking it at random sites. It then tried 64 changes to the lowest. Another learned potential relaxed 144 more starts. DFT relaxed 5 of the proposed structures.", "known_errors": ["Against 9 binding energies of H, O and small molecules on Ru, Rh and Ir, derived from measurements, the mean absolute error was 0.33 eV (29% of the mean size) in rev-vdW-DF2, 0.49 (43%) in r²SCAN+rVV10, 0.33 (29%) in optB88-vdW and 0.29 (25%) in RPBE. In rev-vdW-DF2, all of them were too strong. RPBE's error is mostly that of NH₃ and two alkanes, which it binds too weakly or not at all. In rev-vdW-DF2, 7 differences between them of over 0.2 eV (0.61 on average) were 25% off, and 100% had the right sign. So rev-vdW-DF2 missed our pass mark (0.2 eV and 25%, with differences under 50% off and 85% right in sign). Trends between faces are barely tested. No measured case had a halogen, a precursor or a large ligand, or was on Mo or a compound.", "A random 75 early fragments were searched again, about three times as hard and from another seed. In rev-vdW-DF2 that found a state over 0.1 eV lower (3% of a mean formation energy) in 6 of them, by at most 0.8 eV. The larger ones among them had had about 50 to 65 starts on PET-MAD, where later ones have 112."], "formation_energy_eV": {"reaction": "2 CH4(g) + NH3(g) → CHCNH* + 4.5 H2(g)", "rev-vdW-DF2": 2.88, "r²SCAN+rVV10": 3.08, "optB88-vdW": 2.87, "RPBE": 3.79, "range": "0.92 eV, 29% of their mean size (0.21 eV without RPBE)", "signs": "agree"}, "in_rev-vdW-DF2": {"bonded": "C to 1 Co and 1 Si (×2); N to 1 Si", "bonds_to_the_slab_Å": {"C1–Si(s)": [1.91], "C1–Co(s)": [2.09], "C3–Co(s)": [1.86], "C3–Si(s)": [2.26], "N4–Si(s)": [1.85]}, "own_bonds_Å": {"C1–H2": 1.1, "C1–C3": 1.37, "C3–N4": 1.31, "N4–H5": 1.03}, "bader_charge_e": -1.31, "bader_charges_e": {"C1": -0.68, "H2": 0.09, "C3": 0.3, "N4": -1.43, "H5": 0.41}, "work_function_eV": {"clean": 5.09, "with_it": 4.56}, "d_band_centre_of_the_bonded_atoms_when_clean_eV": -1.17, "largest_move_of_a_slab_atom_Å": 0.32, "poses_and_their_eV_above_it_on_the_structures_mesh": [["C to 1 Co and 1 Si (×2); N to 1 Si", 0.0], ["C to 2 Si; C to 1 Co and 2 Si; N to 1 Si", 0.06], ["C to 1 Co and 1 Si; C to 1 Si; N to 1 Si", 0.07], ["C to 1 Si (×2); N to 1 Co and 1 Si", 0.18], ["C to 1 Co and 1 Si; C to 1 Si; N to 1 Co", 0.25]], "structure_Å": "C1 0.00 0.00 1.58; H2 0.54 -0.27 2.49; C3 -0.61 1.22 1.41; N4 -1.52 2.12 1.64; H5 -2.32 1.98 2.28; Co(s) 0.70 1.28 0.09; Si(s) 0.18 -1.11 0.04; Si(s) -1.18 2.88 -0.01"}, "run_times": ["a search for a fragment's poses with the learned potential PET-MAD (95 atoms): 962 s on 16 vCPUs (Intel Xeon).", "relaxations with a learned potential, and not DFT (95 atoms): 26 s on one shared H100.", "rev-vdW-DF2 relaxation of a slab, 6 runs (90 to 95 atoms): 25 to 209 s each on 16 vCPUs (AMD EPYC, Intel Xeon).", "rev-vdW-DF2 single point on a slab, with a search for lower electronic states, 4 runs (90 to 95 atoms): 28 to 327 s each on 16 vCPUs (AMD EPYC, Intel Xeon).", "r²SCAN+rVV10 single point on a slab, with a search for lower electronic states, 2 runs (90 to 95 atoms): 201 to 234 s each on 16 vCPUs (AMD EPYC, Intel Xeon).", "optB88-vdW single point on a slab, with a search for lower electronic states, 2 runs (90 to 95 atoms): 46 to 60 s each on 16 vCPUs (AMD EPYC, Intel Xeon).", "RPBE single point on a slab, with a search for lower electronic states, 2 runs (90 to 95 atoms): 50 s each on 16 vCPUs (AMD EPYC, Intel Xeon).", "rev-vdW-DF2 force constants of an adsorbate by finite differences in the DFT code (95 atoms): 510 s on 16 vCPUs (Intel Xeon)."]}